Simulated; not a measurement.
{"film": "amorphous In–Ga–Zn oxide (In:Ga:Zn = 2:1:2)", "defect": "an oxygen vacancy", "method": "Plane-wave PAW DFT in VASP 6.6.1, with the potentials In_d, Ga_d_GW, Zn, O and H, at 450 eV, in a periodic amorphous cell of about 72 metal atoms, made self-consistent at the one k-point (¼, ¼, ¼). Each run begins with a rough one in PBEsol, which in a charged cell gives a BRMIX warning, as it starts from neutral atoms. Every run is a single point at a structure that r²SCAN relaxed in our DFT code, in a cell that a learned potential had quenched. A defect's structure is a minimum from a search about one site. It needn't be the lowest there, nor its charge the stable one. The cell has one defect for about 100 O, and a uniform background cancels any charge. Its O are matched to the perfect film's by the least movement, which also names any vacant site, and a distance from the defect is from the nearest of that site and its H. r²SCAN and LAK are meta-GGAs, and HSE06 is a screened hybrid. A hyperfine coupling, as ESR or ENDOR sees it, is between the cell's one unpaired electron and a nucleus, with the atoms at rest, scalar relativity and no spin–orbit coupling. It has an isotropic (Fermi contact) part and a dipolar one, and its principal values include both. The core's polarisation is included for O, and left out for the metals. The nuclear g-factors are 5.586 for ¹H, −0.758 for ¹⁷O, 1.231 for ¹¹⁵In, 1.344 for ⁶⁹Ga and 0.350 for ⁶⁷Zn, from PySCF's table. An atom's spin is that within its own sphere, so the atoms' spins add up to less than one, and H's small sphere holds only about 37% of a neutral H atom's. The spread is the share of the atoms over which the spin lies, by the participation ratio of their spins' sizes. The pattern's standard deviation is that in field of all the ESR lines together, resolved splittings included, from the couplings of all the cell's In, Ga and H, taken as those isotopes, over all directions, at a g of 2 and in a much greater field. It isn't one line's width, and where one nucleus gives most of it, ESR may see separate lines. In, Ga and Zn count as bonded to O within 2.65, 2.35 and 2.5 Å, and to H within 2.45, 2.2 and 2.25, and H to O within 1.3.", "film's_making": "The film is modelled by 7 cubic, periodic and stoichiometric cells of 161 atoms, with no surface and no hydrogen of their own. A learned potential cooled each from a melt, at 10 K/ps from 1,900 to 700 K, at no pressure. 1 more of this film's cells was dropped for beginning to crystallise. r²SCAN relaxed the cells to zero pressure, though a cube keeps a shear stress of about 1 GPa, and aged them: it put a vacancy (neutral, and +2) or a proton at each O, or a hydride beside each metal atom, relaxed, undid that and relaxed again, and kept any form that was over 0.04 eV lower with no O–O or metal–metal bond. A wider search can still find lower ones. A sputtered or ALD film isn't made so, and its structure may differ.", "known_errors": "Such a form is almost never the stable one, and many sites have none. Of about 2,100, 99% lay over the mean of the two neighbouring charges in HSE06, and a neutral H atom by 1.7 to 3.2 eV. In eight small radicals in r²SCAN, each element's largest principal values were on average within 3% of those of PySCF with all electrons. In another, whose spin lies in a p orbital of O, r²SCAN's isotropic part there was 50% too large, and HSE06's 4%. At a Zn with spin in its d shell, the core's term that is left out can exceed the isotropic coupling. In six defects' cells in r²SCAN, four k-points moved the largest isotropic coupling by at most 3%, though in three the gap closed, so a larger cell, which wasn't tried, might not hold the electron so. LAK's and HSE06's values are at r²SCAN's structure, and would differ at their own. No second code has repeated a film.", "lab_check": "Against the largest principal values at ten nuclei, of interstitial Zn in ZnSe, H in CaF₂, muonium in MgO and the radicals ZnH, GaO and InO, HSE06's median miss was 5%, with eight within 30%, which passes our bars of 15% and three quarters. r²SCAN's was 5%, and LAK's 6%. But the only Ga and In among them, in GaO and InO, were 46 and 68% too small in HSE06, 30 and 44% in r²SCAN, and 10 and 12% in LAK. We found no measured coupling of a vacancy, or in a film.", "series": "Hyperfine couplings: oxygen vacancies in amorphous In–Ga–Zn oxide (In:Ga:Zn = 2:1:2)", "cell": {"name": "cell 7, site 159", "atoms_with_no_defect": "In28 Ga14 Zn28 O91", "side_Å": 12.69, "film's_density_g/cm³": 6.03}, "charge": "+1", "metals_about_the_vacant_site_in_the_perfect_film": "In2GaZn", "atoms_within_4_Å_of_the_defect_or_described_below,_by_their_numbers_in_this_cell,_xyz_in_Å": "the vacant site: 0.00 0.00 0.00; Ga 34: -1.10 -0.86 1.13; Zn 69: 0.19 -0.69 -1.74; O 108: 0.41 1.92 1.82; In 14: 0.86 2.54 -0.12; In 1: 1.86 0.11 2.03; O 86: 0.08 -0.97 2.61; O 98: -2.49 0.37 1.19; O 111: 2.50 1.19 0.35; O 101: 2.07 -0.46 -2.08; O 109: -1.71 -2.49 0.53; O 140: 0.04 -2.61 -1.97; Zn 63: -1.52 2.12 1.97; O 131: 0.16 2.57 -2.04; O 78: -1.85 2.84 0.07; O 74: 3.02 -1.35 1.19; O 126: -0.40 0.18 -3.59; In 4: 3.57 -0.43 -0.68; O 95: 0.81 -3.65 1.41; In 2: -0.08 0.29 4.48; In 0: -1.44 -0.85 -5.15", "about_this_form": ["A wider search in r²SCAN has since found a lower form at this site and charge."], "electrons": "one more than O²⁻, OH⁻, H⁻ and H₂ need", "spin's_spread": {"r²SCAN": 0.059, "LAK": 0.061, "HSE06": 0.049}, "atom_with_the_most_spin_in_its_sphere": {"r²SCAN": "Ga 34", "LAK": "Ga 34", "HSE06": "Ga 34"}, "nuclei,_which_are_any_H_and_the_atoms_with_the_most_spin_or_contact_density": [{"nucleus": "⁶⁹Ga of atom 34", "neighbours": "O at 1.84, 1.85 and 1.89 Å; nearest metal Zn at 3.12 Å", "from_the_defect_Å": 1.8, "in_the_perfect_film": "O at 1.85, 1.85, 1.87 and 1.92 Å; nearest metal Zn at 3.05 Å", "moved_from_there_Å": 0.13, "spin_in_s,_p_and_d": {"r²SCAN": "0.048 0.064 0.012", "LAK": "0.047 0.060 0.011", "HSE06": "0.051 0.067 0.014"}, "isotropic_coupling_MHz": {"r²SCAN": 921, "LAK": 907, "HSE06": 953}, "principal_values_MHz": {"r²SCAN": [874, 874, 1013], "LAK": [856, 857, 1006], "HSE06": [904, 905, 1051]}}, {"nucleus": "⁶⁷Zn of atom 69", "neighbours": "O at 1.93, 1.94 and 2.12 Å; nearest metal In at 2.98 Å", "from_the_defect_Å": 1.89, "in_the_perfect_film": "O at 1.90, 1.94, 1.95 and 2.17 Å; nearest metal In at 2.99 Å", "moved_from_there_Å": 0.11, "spin_in_s,_p_and_d": {"r²SCAN": "0.049 0.045 0.003", "LAK": "0.050 0.046 0.004", "HSE06": "0.050 0.045 0.003"}, "isotropic_coupling_MHz": {"r²SCAN": 223, "LAK": 215, "HSE06": 217}, "principal_values_MHz": {"r²SCAN": [214, 215, 238], "LAK": [206, 207, 232], "HSE06": [209, 210, 233]}}, {"nucleus": "¹⁷O of atom 109", "neighbours_(and_how_many_O_each_metal_has)": "Ga at 1.84 Å (3 O), In at 2.12 Å (4 O), In at 2.24 Å (6 O)", "from_the_defect_Å": 3.06, "in_the_perfect_film": "Ga at 1.85 Å (4 O), In at 2.10 Å (4 O), In at 2.25 Å (6 O)", "moved_from_there_Å": 0.08, "spin_in_s,_p_and_d": {"r²SCAN": "0.004 0.054 0.000", "LAK": "0.005 0.057 0.000", "HSE06": "0.005 0.052 0.000"}, "isotropic_coupling_MHz": {"r²SCAN": -39.4, "LAK": -40.8, "HSE06": -40.1}, "principal_values_MHz": {"r²SCAN": [-28.3, -28.7, -61.3], "LAK": [-29.7, -30.3, -62.4], "HSE06": [-29.3, -29.4, -61.6]}}, {"nucleus": "¹⁷O of atom 98", "neighbours_(and_how_many_O_each_metal_has)": "Ga at 1.85 Å (3 O), Zn at 2.11 Å (5 O), Zn at 2.15 Å (5 O), In at 2.30 Å (5 O)", "from_the_defect_Å": 2.78, "in_the_perfect_film": "Ga at 1.87 Å (4 O), Zn at 2.07 Å (4 O), Zn at 2.13 Å (5 O), In at 2.22 Å (5 O)", "moved_from_there_Å": 0.22, "spin_in_s,_p_and_d": {"r²SCAN": "0.004 0.045 0.000", "LAK": "0.004 0.050 0.000", "HSE06": "0.004 0.042 0.000"}, "isotropic_coupling_MHz": {"r²SCAN": -33.5, "LAK": -34.8, "HSE06": -34.3}, "principal_values_MHz": {"r²SCAN": [-24.3, -24.6, -51.5], "LAK": [-25.3, -26.0, -53.3], "HSE06": [-25.7, -25.8, -51.6]}}, {"nucleus": "¹¹⁵In of atom 2", "neighbours": "O at 2.13, 2.16, 2.19, 2.25, 2.26 and 2.38 Å; nearest metal Zn at 3.10 Å", "from_the_defect_Å": 4.49, "in_the_perfect_film": "O at 2.15, 2.18, 2.19, 2.20, 2.22 and 2.41 Å; nearest metal In at 3.09 Å", "moved_from_there_Å": 0.07, "spin_in_s,_p_and_d": {"r²SCAN": "0.003 0.001 0.001", "LAK": "0.002 0.001 0.000", "HSE06": "0.003 0.001 0.000"}, "isotropic_coupling_MHz": {"r²SCAN": 87.3, "LAK": 67.5, "HSE06": 79.6}, "principal_values_MHz": {"r²SCAN": [85.8, 85.8, 90.2], "LAK": [66.0, 66.0, 70.5], "HSE06": [78.0, 78.1, 82.8]}}, {"nucleus": "¹¹⁵In of atom 0", "neighbours": "O at 2.07, 2.08, 2.14, 2.27 and 2.29 Å; nearest metal Ga at 3.00 Å", "from_the_defect_Å": 5.42, "in_the_perfect_film": "O at 2.08, 2.08, 2.13, 2.27 and 2.27 Å; nearest metal Ga at 3.04 Å", "moved_from_there_Å": 0.03, "spin_in_s,_p_and_d": {"r²SCAN": "0.001 0.000 0.000", "LAK": "0.001 0.000 0.000", "HSE06": "0.001 0.000 0.000"}, "isotropic_coupling_MHz": {"r²SCAN": 38.3, "LAK": 28.4, "HSE06": 32.9}, "principal_values_MHz": {"r²SCAN": [37.6, 38.2, 39.2], "LAK": [27.7, 28.2, 29.2], "HSE06": [32.2, 32.7, 33.8]}}], "ESR_pattern's_standard_deviation_mT": {"whole": {"r²SCAN": 38.8, "LAK": 37.6, "HSE06": 39.7}, "without_the_nucleus_that_adds_most": {"r²SCAN": 12.2, "LAK": 9.6, "HSE06": 10.7}}, "run_times": ["r²SCAN single point with spin, and hyperfine couplings, in VASP (160 atoms): 1,839 s on 16 vCPUs (Intel Xeon).", "LAK single point with spin, and hyperfine couplings, in VASP (160 atoms): 3,008 s on 16 vCPUs (AMD EPYC).", "HSE06 single point with spin, and hyperfine couplings, in VASP (160 atoms): 3,446 s on 32 vCPUs (Intel Xeon)."]}